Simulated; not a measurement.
{"formula": "Ag2NiO3", "space_group": "P-3m1", "property": "magnetic ground state among collinear orders", "method": {"name": "r²SCAN+U (U = 2.4 eV on Ni)", "program": "dft", "known_error": "On oxides and halides with a U in our tests, it told rightly whether a magnet has a net moment or is an antiferromagnet in 158 of 184, missed measured ordered moments by 0.3 μB on average, and gave an order to 10 of 11 that really have none. Its competing phases and elements may have used any of our builds. Put on one zero, their energies agreed within 0.13 meV per atom in nine of ten, but about one magnetic run in fifty ended in another state."}, "notes": ["The moments are spins alone, and a site's is that within a sphere whose radius is about 0.4 of its atom's shortest bond.", "A label such as O1 counts that element's sites, in the structure's order.", "The polarisation is averaged over about 0.1 eV."], "caution": "Some of these results are doubtful; see the notes after them.", "values": {"magnetic_order": "ferrimagnetic", "kind_of_order_is_decided_in_this_method": true, "net_moment_μB_per_formula_unit": 0.0, "site_moments_μB": {"Ag": -0.31, "Ni": 1.47, "O1": -0.59, "O2": -0.18}, "spin_polarisation_at_fermi_level_percent": 100, "whole_band_gap_of_the_insulating_spin_eV": 1.5, "list_of_orders": [{"order": "parallel spins on Ni with Ag opposed", "energy_meV_per_magnetic_atom": 0}, {"order": "spins opposed in none of the Ni–Ni pairs at 3.05 Å and half at 8.34 Å", "energy_meV_per_magnetic_atom": 31}, {"order": "spins opposed in 2/3 of the Ni–Ni pairs at 3.05 Å and none at 8.34 Å", "energy_meV_per_magnetic_atom": 60}, {"order": "spins opposed in 2/3 of the Ni–Ni pairs at 3.05 Å and all at 8.34 Å", "energy_meV_per_magnetic_atom": 63}]}, "structure": {"cell": {"a": 3.053, "c": 8.335}, "sites": [["Ag", "2d", "1/3", "2/3", 0.3219], ["Ni", "1a", 0, 0, 0], ["O", "1b", 0, 0, 0.5], ["O", "2d", "1/3", "2/3", 0.8746]], "relaxed_in": "r²SCAN+U (U = 2.4 eV on Ni)", "starting_structure": "a calculated one from the Open Quantum Materials Database"}, "ground_state": {"method": "r²SCAN+U", "program": "dft", "energy_above_hull_meV_per_atom": 127}, "notes_on_the_results": {"notes": ["By their coarse meshes of k-points, the list's energies can be several meV off.", "The pairs that O bridges at over 140° are Ag–O–Ni at 4.43 Å (168°), all opposed; and Ag–O–Ag at 4.61 Å (180°), all parallel.", "This is the lowest state found from 15 collinear starts. The list's distances and energies, per Ni, are from rougher runs with fewer k-points, on the structure relaxed from parallel spins. With the two compared states relaxed and with the full k-points, the best other state whose large spins aren't parallel lies 31 meV per Ni higher. The list leaves out further states, from +70 up.", "By our own fit to the orders' energies, the couplings compete. So a non-collinear order, which this search leaves out, may be lower.", "The electrons with a U may settle in several states, and this is the lowest that a search found in this cell.", "It is a half-metal, with its gap in the spin of the negative moments.", "The crystal comes out as a metal with its U, which suits insulators: a U favours moments, and an order of charges or orbitals that would open a gap can be missed."]}}